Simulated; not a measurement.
{"formula": "CdSn2S3", "space_group": "Imm2", "property": "relaxed structure and formation energy", "method": {"name": "r²SCAN+rVV10", "program": "dft", "known_error": "On layered crystals in our tests, it missed measured formation enthalpies by 0.08 eV per atom and volumes by 1.9% on average. Its competing phases and elements may have used any of our builds. Put on one zero, their energies agreed within 0.13 meV per atom in nine of ten, but about one magnetic run in fifty ended in another state."}, "notes": ["The values with spin–orbit coupling rest on a further run, with no atom moved. All the others leave it out.", "The hull is built from a list of measured and predicted phases of these elements, in the same method. Most of those were relaxed by a learned potential and then loosely by DFT, which in a few left the potential's cell as it was.", "A label such as S1 counts that element's sites, in the structure's order.", "The formation energy is relative to hcp Cd, grey Sn and orthorhombic S₈.", "Our list of phases has no other structure of this formula, so none was compared."], "caution": "Some of these results are doubtful; see the notes after them.", "structure": {"cell": {"a": 3.992, "b": 16.998, "c": 4.432}, "sites": [["Cd", "2a", 0, 0, 0], ["Sn", "4d", 0, 0.3448, 0.0335], ["S", "2b", 0, 0.5, 0.1172], ["S", "4d", 0, 0.145, 0.1414]], "relaxed_in": "r²SCAN+rVV10", "before_relaxation": {"source": "a calculated one from the Alexandria database", "space_group": "Imm2", "cell": {"a": 4.089, "b": 17.036, "c": 4.406}, "sites": [["Cd", "2a", 0, 0, 0], ["Sn", "4d", 0, 0.3434, 0.0417], ["S", "2b", 0, 0.5, 0.1219], ["S", "4d", 0, 0.148, 0.1405]]}}, "values": {"formation_energy_eV_per_atom": -0.531, "energy_above_hull_meV_per_atom": 79, "cohesive_energy_eV_per_atom": 3.45, "band_gap_eV": 0.49, "gap_is_direct": false, "least_direct_gap_eV": 1.1, "density_g_per_cm3": 4.93, "volume_Å3_per_atom": 25.06, "magnetic_order": "none", "formation_energy_with_spin_orbit_eV_per_atom": -0.523, "band_gap_with_spin_orbit_eV": 0.48, "least_direct_gap_with_spin_orbit_eV": 1.06, "dimensions_of_bonding": 2, "is_polar": true, "nearest_neighbours_Å": {"Cd–S": 2.54, "Sn–S": 2.65}, "neighbours": {"Cd": "6 S (2 at 2.54, 2 at 2.62 and 2 at 3.39 Å)", "Sn": "3 S (2 at 2.65 and 1 at 2.66 Å) [SnS₃ trigonal pyramid]", "S1": "4 Cd (2 at 2.62 and 2 at 3.39 Å) and 2 Sn at 2.66 Å", "S2": "1 Cd at 2.54 Å and 2 Sn at 2.65 Å"}, "shortest_distances_of_other_pairs_Å": {"Cd–Sn": 3.9, "Cd–Cd": 3.99, "Sn–Sn": 3.99}, "lowest_mixture_of_other_formulas": [{"formula": "SnS", "space_group": "Pnma", "share_of_atoms": 0.667, "formation_energy_eV_per_atom": -0.522, "structure_is_from": "the Materials Project"}, {"formula": "CdS", "space_group": "P6_3mc", "share_of_atoms": 0.333, "formation_energy_eV_per_atom": -0.786, "structure_is_from": "the Materials Project"}], "energy_above_that_mixture_meV_per_atom": 79}, "notes_on_the_results": {"notes": ["DFT reaches this structure both by itself and after a learned potential has taken the relaxation's first steps. No distortion of lower symmetry was looked for, except any that an order of spins or orbitals brings, so the crystal may be unstable against one.", "With a gap as narrow as this crystal's, r²SCAN+rVV10 can put the wrong valley lowest, as it does in Ge.", "Through its 6 S, Cd shares edges with 4 Cd and 4 Sn, and corners with 4 Cd (Cd–S–Cd 166°) and 4 Sn. Through its 3 S, Sn shares edges with 2 Cd, and corners with 2 Cd and 3 Sn (Sn–S–Sn 98 to 164°).", "The strongest bonds, judged by their lengths, form layers, and the shortest contact between those is Sn–S at 3.43 Å.", "No moments survive from a start with parallel spins.", "The band gap is indirect, from the zone-boundary point k = (0, 0.5, 0.5) to Γ. The least direct gap lies at the zone-boundary point k = (0, 0.5, 0.5). Here k is in the reciprocal axes of the conventional cell.", "In r²SCAN+rVV10, a gap as narrow as this crystal's is often half the real one, or less."]}, "run_times": {"relaxation_and_ground_state": ["The learned potential PET-MAD, first guess at the structure, which DFT may not use (6 atoms): 18 s on 4 vCPUs (AMD EPYC).", "r²SCAN+rVV10 single point, 5 runs (6 atoms): from 10 s (80 k-points) to 20 s (384 k-points) on 4 vCPUs (Intel Xeon), summing to 76 s.", "r²SCAN+rVV10 relaxation, 3 runs (6 atoms): from 27 s (64 k-points, 7 steps) to 35 s (128 k-points, 8 steps) on 4 vCPUs (Intel Xeon), summing to 94 s.", "r²SCAN+rVV10 relaxation (6 atoms, 336 k-points, 3 steps): 8 s on 16 vCPUs (Intel Xeon).", "r²SCAN+rVV10 single point with band energies, 2 runs (6 atoms, 160 k-points): 13 s (bands at 26 k-points) and 24 s (bands at 145 k-points) on 4 vCPUs (Intel Xeon).", "r²SCAN+rVV10+SOC single point with band energies (6 atoms, 80 k-points, bands at 10 k-points): 7 s on 16 vCPUs (Intel Xeon).", "Together these used 19 vCPU-minutes."]}}